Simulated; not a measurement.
{"film": "amorphous In–Ga–Zn oxide (In:Ga:Zn = 2:1:2)", "defect": "an oxygen vacancy", "method": "Plane-wave PAW DFT in VASP 6.6.1, with the potentials In_d, Ga_d_GW, Zn, O and H, at 450 eV, in a periodic amorphous cell of about 72 metal atoms, made self-consistent at the one k-point (¼, ¼, ¼). Each run begins with a rough one in PBEsol, which in a charged cell gives a BRMIX warning, as it starts from neutral atoms. Every run is a single point at a structure that r²SCAN relaxed in our DFT code, in a cell that a learned potential had quenched. A defect's structure is a minimum from a search about one site. It needn't be the lowest there, nor its charge the stable one. The cell has one defect for about 100 O, and a uniform background cancels any charge. Its O are matched to the perfect film's by the least movement, which also names any vacant site, and a distance from the defect is from the nearest of that site and its H. r²SCAN and LAK are meta-GGAs, and HSE06 is a screened hybrid. A shift is a core electron's binding energy, as XPS sees it, less its element's mean in the perfect cell. An initial-state shift has no hole, and is that of the depth of r²SCAN's 1s level, for the metals too. A shift with the hole comes from the cost in total energy of taking an electron from one atom's O 1s, In 3d, Ga 2p or Zn 2p shell and out of the cell, while the valence electrons relax, without spin, and the atoms and the other core electrons are held. That cost less the 1s level's depth is set against its mean over eight O, or two atoms of that metal, drawn at random from the perfect cell, and the difference is added to the initial-state shift. A defect's cell is aligned with the perfect one on the levels of the half of the atoms that lie furthest from the defect. The atoms described are any hydroxyl's O, the nearest metal to any H on metal and, where electrons are trapped, the nearby metal or pair of metals whose spheres gain most s electrons in r²SCAN. Beside an H, those must also match the metals that hold the electrons in our DFT code. If that leaves no O or no metal, the most changed one is added, which is that within 4 Å whose 1s level the defect moves most, up or down. In, Ga and Zn count as bonded to O within 2.65, 2.35 and 2.5 Å, and to H within 2.45, 2.2 and 2.25, and H to O within 1.3.", "film's_making": "The film is modelled by 7 cubic, periodic and stoichiometric cells of 161 atoms, with no surface and no hydrogen of their own. A learned potential cooled each from a melt, at 10 K/ps from 1,900 to 700 K, at no pressure. 1 more of this film's cells was dropped for beginning to crystallise. r²SCAN relaxed the cells to zero pressure, though a cube keeps a shear stress of about 1 GPa, and aged them: it put a vacancy (neutral, and +2) or a proton at each O, or a hydride beside each metal atom, relaxed, undid that and relaxed again, and kept any form that was over 0.04 eV lower with no O–O or metal–metal bond. A wider search can still find lower ones. A sputtered or ALD film isn't made so, and its structure may differ.", "known_errors": "An initial-state shift can have the wrong sign beside a defect: in our first 450 or so defects, r²SCAN's hole added 0.4 to 1.0 eV at a hydroxyl, and took 0.3 to 1.0 eV from a metal with trapped electrons, 0.2 ± 0.1 from a hydride's metal and 0.1 ± 0.2 from an O beside a vacancy. Beside a charged defect that was alone, with no free carriers, the shifts would be roughly 0.2 eV higher for each positive charge and lower for each negative one, which can be 100% of them, and that isn't added. The few drawn atoms leave the zero of the shifts with a hole unsure by about 0.04 eV, or 8% of a shift of 0.5 eV. In five defects' cells, a cutoff of 600 eV or four k-points moved r²SCAN's shifts by at most 0.01 eV, or 2% of their mean size. Between gases, such shifts were within about 5% of those of PySCF with all electrons, though each metal had only two or three gases. No larger cell was tried, and no second code has repeated a film.", "lab_check": "Against hydroxyls' measured O 1s shifts in eight crystalline hydroxides and oxyhydroxides, r²SCAN's were 14% (0.16 eV) off on average, mostly too small, which passes our bar of 25%. LAK's and HSE06's were 12% off. In amorphous InGaZnO₄, ZnGa₂O₄ and ZnAl₂O₄, seven separations of O 1s from a metal's line, less the same in that metal's own oxide, were 92% (0.23 eV) off in r²SCAN, which misses that bar, though the sources themselves scatter by 0.1 to 0.3 eV. The shifts of metal–metal bonds in GaSe and InSe had the right sign and were 33% too small, but are too few for a test. No shift at a vacancy or a hydride was checked.", "series": "XPS shifts: oxygen vacancies in amorphous In–Ga–Zn oxide (In:Ga:Zn = 2:1:2)", "cell": {"name": "cell 7, site 71", "atoms_with_no_defect": "In28 Ga14 Zn28 O91", "side_Å": 12.69, "film's_density_g/cm³": 6.03}, "charge": "0", "metals_about_the_vacant_site_in_the_perfect_film": "In2Ga", "atoms_within_4_Å_of_the_defect_or_described_below,_by_their_numbers_in_this_cell,_xyz_in_Å": "the vacant site: 0.00 0.00 0.00; In 26: -0.11 1.45 0.11; In 6: 1.19 -0.90 1.28; Ga 37: -1.87 -1.02 0.14; O 86: -1.80 0.13 -1.31; O 96: -0.67 -2.14 1.09; O 152: 1.70 -2.35 -0.57; O 132: 1.32 2.41 -1.24; O 87: -2.54 -0.18 1.70; Ga 38: 1.17 -1.81 -2.36; O 109: -1.98 2.51 0.27; O 143: 0.43 -0.18 -3.25; O 103: 0.87 2.77 1.55; O 149: 0.46 -0.41 3.34; Zn 50: -1.39 -0.91 -2.97; O 76: 3.27 -0.57 1.15; Zn 49: 2.42 1.20 -2.36; O 134: -0.53 -2.56 -2.45; O 80: 2.80 -0.67 -2.17; In 25: -1.49 -1.40 3.11; O 110: -2.94 -2.33 -0.61; Zn 67: -2.56 2.00 2.06; In 19: -3.11 1.88 -1.37", "about_this_form": ["In r²SCAN this form's highest filled level lies 0.3 to 0.7 eV under the conduction edge. "], "atoms": [{"line": "O 1s of atom 86", "is": "the most changed O within 4 Å", "neighbours_(and_how_many_O_each_metal_has)": "Ga at 1.86 Å (4 O), Zn at 2.00 Å (4 O), In at 2.19 Å (5 O), In at 2.57 Å (4 O)", "from_the_defect_Å": 2.23, "in_the_perfect_film": "Ga at 1.93 Å (5 O), Zn at 2.00 Å (4 O), In at 2.10 Å (5 O)", "moved_from_there_Å": 0.66, "initial-state_shift_in_r²SCAN_eV": 0.21, "of_which_the_change_from_the_perfect_film_eV": 0.59, "shift_with_the_hole_eV": {"r²SCAN": -0.04, "LAK": -0.04, "HSE06": -0.07}}, {"line": "In 3d of atom 26", "is": "a metal with a share of the trapped electrons", "neighbours": "O at 2.15, 2.19, 2.20 and 2.57 Å; nearest metal In at 2.93 Å", "from_the_defect_Å": 1.46, "in_the_perfect_film": "O at 2.04, 2.05, 2.10 and 2.15 Å; nearest metal Ga at 2.92 Å", "moved_from_there_Å": 0.68, "s_electrons_gained_in_r²SCAN": 0.13, "initial-state_shift_in_r²SCAN_eV": 0.29, "of_which_the_change_from_the_perfect_film_eV": -0.03, "shift_with_the_hole_eV": {"r²SCAN": -0.25, "LAK": -0.27, "HSE06": -0.3}}, {"line": "In 3d of atom 6", "is": "a metal with a share of the trapped electrons", "neighbours": "O at 2.11, 2.23, 2.24, 2.25 and 2.41 Å; nearest metal In at 2.93 Å", "from_the_defect_Å": 1.97, "in_the_perfect_film": "O at 2.06, 2.11, 2.19, 2.19, 2.21 and 2.44 Å; nearest metal Zn at 3.01 Å", "moved_from_there_Å": 0.18, "s_electrons_gained_in_r²SCAN": 0.06, "initial-state_shift_in_r²SCAN_eV": 0.0, "of_which_the_change_from_the_perfect_film_eV": 0.36, "shift_with_the_hole_eV": {"r²SCAN": -0.44, "LAK": -0.49, "HSE06": -0.51}}], "other_atoms_within_4_Å": {"columns": "the atom (and its neighbours), its distance from the defect in Å, its initial-state shift in r²SCAN, and the change in that from the perfect film, in eV", "rows": ["Ga 37 (4 O, was 5 O) 2.14 0.12 0.48", "O 96 (In3Ga) 2.49 0.06 0.38", "O 152 (In3Ga) 2.96 -0.09 -0.14", "O 132 (InGaZn2) 3.02 0.37 -0.12", "O 87 (InGaZn2) 3.06 0.20 0.23", "Ga 38 (5 O, was 4 O) 3.20 -0.31 -0.39", "O 109 (In2Zn) 3.21 -0.14 -0.43", "O 143 (InGaZn, was InZn2) 3.28 -0.55 0.23", "O 103 (In3Ga) 3.29 -0.45 -0.33", "O 149 (In3Zn) 3.39 0.01 -0.12", "Zn 50 (4 O) 3.40 -0.01 0.31", "O 76 (In3) 3.52 -0.38 -0.06", "Zn 49 (4 O) 3.58 0.15 -0.14", "O 134 (InGaZn) 3.58 -0.64 -0.45", "O 80 (InGaZn2) 3.61 0.01 -0.48", "In 25 (6 O) 3.72 -0.04 0.12", "O 110 (In3Ga) 3.80 0.12 0.33", "Zn 67 (4 O) 3.85 -0.09 0.02", "In 19 (5 O) 3.89 0.03 0.19"]}, "initial-state_shifts_in_r²SCAN_of_the_cell's_90_O": {"mean_change_from_the_perfect_film_of_the_13_within_4_Å_eV": -0.03, "greatest_eV": {"here": 0.74, "at_the_same_sites_in_the_perfect_film": 0.9}, "number_over_+0.8_eV": {"here": 0, "at_the_same_sites_in_the_perfect_film": 1}}, "mean_seconds_for_one_hole_on_16_vCPUs,_with_the_last_two_starting_from_r²SCAN's_orbitals": {"the start in PBEsol": 244, "r²SCAN": 388, "LAK": 473, "HSE06": 2285}, "run_times": ["r²SCAN ground state, with core levels and field gradients, in VASP, 2 runs (160 to 161 atoms): 431 to 686 s each on 16 vCPUs (AMD EPYC).", "single points with a core hole in r²SCAN, then LAK, then HSE06, in VASP, 3 runs (160 atoms): 2,817 to 4,237 s each on 16 vCPUs (AMD EPYC, Intel Xeon).", "LAK ground state, with core levels and field gradients, in VASP (160 atoms): 748 s on 16 vCPUs (Intel Xeon).", "HSE06 ground state, with core levels and field gradients, in VASP (160 atoms): 2,454 s on 16 vCPUs (AMD EPYC)."]}